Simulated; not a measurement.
{"formula": "Mo2S3", "space_group": "P2_1/m", "property": "relaxed structure and ground state", "method": {"name": "OFR2", "program": "VASP 6.6.1", "in_general": "The crystal is relaxed with density functional theory in VASP, a plane-wave PAW code, using OFR2, a meta-GGA functional that takes the density's Laplacian in place of the orbitals' kinetic energy, with spin. DFT starts from a learned potential's guess (PET-MAD or PET-OMat) where that lies near the starting structure, and from the starting structure too where the guess goes far. A few collinear magnetic orders are tried wherever a moment survives, and the relaxation keeps the starting symmetry unless such an order lowers it. All this is at 0 K, for perfectly ordered crystals, without zero-point energy, spin–orbit coupling, a Hubbard U or long-range dispersion forces. VASP gives the energies, forces and stresses, and our own optimiser moves the atoms and the cell, with the stress corrected for the finite cutoff. In our tests 14 of 17 magnets with up to four atoms gave a result, for 4 to 38 core-hours each, and most larger ones hadn't after three hours on 16 CPUs. Its stress missed its energy's slope by enough to move the volumes of elemental H, Mn and Fe by 4 to 5%, and its forces on Zr were noisy by up to 0.08 eV/Å. Two elements that it doesn't take here converged in it to energies that seem too low by over 0.1 eV per atom, and a compound could do the same.", "caveats": ["In our tests this functional took one or more elements, which it isn't run on, to energies that seem too low by over 0.1 eV per atom. A compound could do the same."]}, "structure": {"cell": {"a": 6.095, "b": 3.185, "c": 8.612, "beta": 102.59}, "sites": [["Mo", "2e", 0.108, 0.25, 0.1256], ["Mo", "2e", 0.3135, 0.25, 0.5105], ["S", "2e", 0.506, 0.25, 0.3018], ["S", "2e", 0.7245, 0.25, 0.0151], ["S", "2e", 0.9732, 0.25, 0.658]], "relaxed_in": "OFR2", "starting_structure": "a measured one from the Crystallography Open Database", "before_relaxation": {"space_group": "P2_1/m", "cell": {"a": 6.092, "b": 3.208, "c": 8.634, "beta": 102.43}, "sites": [["Mo", "2e", 0.108, 0.25, 0.132], ["Mo", "2e", 0.31, 0.25, 0.509], ["S", "2e", 0.505, 0.25, 0.303], ["S", "2e", 0.729, 0.25, 0.016], ["S", "2e", 0.963, 0.25, 0.661]]}}, "values": {"volume_Å3_per_atom": 16.32, "density_g_per_cm3": 5.86, "formation_energy_eV_per_atom": -0.795, "band_gap_eV": 0.0, "magnetic_order": "none"}, "measured": ["Measured at an unlisted temperature: a = 6.092 Å, b = 3.208 Å, c = 8.634 Å and β = 102.43° (Journal of Solid State Chemistry 2, 188, 1970; COD 1527605). The relaxed volume is 1.0% smaller. In the measured cell, the relaxed fractional coordinates put every atom within 0.08 Å of its measured place."], "notes_on_the_results": {"notes": ["Relaxed Mo₂S₃: space group P2_1/m, 10 atoms in the primitive cell, 16.32 Å³ per atom, 5.86 g/cm³", "Neighbours: Mo1 has 6 S at 2.32 to 2.58 Å and 5 Mo (2 at 2.78, 2 at 3.19 and 1 at 3.28 Å) [MoS₆ octahedron, uneven bonds, angles 76 to 107°]. Mo2 has 6 S at 2.35 to 2.66 Å and 5 Mo (2 at 2.81, 2 at 3.19 and 1 at 3.28 Å) [MoS₆ octahedron, uneven bonds, angles 76 to 107°]. S1 has 4 Mo (1 at 2.35, 2 at 2.36 and 1 at 2.57 Å). S2 has 3 Mo (1 at 2.32 and 2 at 2.36 Å). S3 has 5 Mo (2 at 2.57, 2 at 2.58 and 1 at 2.66 Å).", "Formation energy: −0.795 eV per atom, from bcc Mo (space group Im-3m) and orthorhombic S₈ (space group Fddd).", "Magnetism: no moments. Weak ones appear on a coarse mesh of k-points, but not on the finest.", "Band gap (OFR2): none, so it is a metal. The density of states at the Fermi level, averaged over about 0.1 eV, is 0.47 per eV per atom."]}, "run_times": {"this_calculation": ["VASP, OFR2 single point, 2 runs (10 atoms, light settings): 2.1 min (144 k-points) and 2.2 min (30 k-points, spin-polarised) on 4 vCPUs.", "VASP, OFR2 single point, 4 runs (10 atoms, spin-polarised): from 98 s (144 k-points, light settings) to 4.4 min (294 k-points) on 16 vCPUs (AMD EPYC), summing to 12 min.", "The learned potential PET-OMat, finite-difference Hessian to precondition DFT's relaxation, 2 runs (10 atoms): 12 to 13 s each on 4 vCPUs (AMD EPYC).", "VASP, OFR2 relaxation, 2 runs (10 atoms): 6.7 min (294 k-points, 3 steps) and 17 min (120 k-points, spin-polarised, 4 steps) on 16 vCPUs (AMD EPYC).", "VASP, OFR2 single point with band energies (10 atoms, 294 k-points, bands at 216 k-points): 4.8 min on 16 vCPUs (AMD EPYC).", "Together these used 11 vCPU-hours."]}}